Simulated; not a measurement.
{"formula": "FeN", "space_group": "F-43m", "property": "a calculation that gave no result", "of": {"calculation": "the electrons' response", "settings": {"functional": "hse06"}}, "method": {"name": "the electrons' response in HSE06, for the crystal as relaxed in r²SCAN", "program": "dft"}, "notes": ["The remaining notes are on the crystal's structure and ground state.", "r²SCAN can choose the wrong magnetic order, or give one to a crystal that really has none."], "caution": "The crystal's structure or ground state is in some doubt; see the notes after the results.", "structure": {"cell": {"a": 4.44}, "sites": [["Fe", "4a", 0, 0, 0], ["N", "4c", 0.25, 0.25, 0.25]], "relaxed_in": "r²SCAN", "starting_structure": "a measured one from the Crystallography Open Database"}, "ground_state": {"method": "r²SCAN", "program": "dft", "energy_above_hull_meV_per_atom": 0, "magnetic_order": "antiferromagnetic"}, "notes_on_the_results": {"notes": ["The electrons did not reach self-consistency.", "The remaining notes are on the crystal's structure and ground state.", "Its volume ends 10% larger than in the measured structure from which it began, which is beyond the usual error.", "Calculated moments can open a gap as narrow as this crystal's in one that is really a metal, as r²SCAN's do in TaSe₂, though a real gap may also be wider."]}, "run_times": {"this_calculation": ["HSE06 single point, with its SCF unconverged, 2 runs (8 atoms, 5×5×5 k-mesh, spin-polarised): 38 to 79 s each on 16 vCPUs (AMD EPYC)."]}}